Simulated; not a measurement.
{"material": "amorphous Ga₀.₆Hf₀.₄O₁.₇ on 4H-SiC", "family": "amorphous insulators on GaN and silicon carbide", "design": {"channel": "4H-SiC", "host": "Ga", "guest": "Hf", "share": 0.4, "nitrogen": 0}, "what": "one periodic stack of amorphous Ga₀.₆Hf₀.₄O₁.₇ and 4H-SiC(0001), with two interfaces", "formula": "Ga24Hf16C120H24O80Si120", "method": "Quenched from the melt with the learned potential PET-MAD, and partly relaxed in r²SCAN with the channel's inner planes held. The barriers use this stack's line-up, HSE06 edges for the channel, and dielectric-dependent PBE0 edges for the vibrating glass. The channel is two mirrored halves, whose backs are capped with hydrogen and face each other across a gap.", "check_against_measurements": {"summary": "Barriers for holes were compared with 18 photoemission values from three groups, mostly of simple oxides on GaN. A change of insulator within one group's values was 0.63 eV off, against 1.03 eV for predicting no change, but among the metal oxides alone it was hardly better than predicting no change. Barriers for electrons failed the same check (1.6 eV off, no better than no change), and oxynitrides, the interface's own dipole and the other properties are unchecked.", "properties": {"barrier for holes": {"bar": "missed, with an error in a change of 0.63 eV, where 0.5 was allowed and predicting no change gives 1.03", "least_change_taken_as_resolved": "0.65 eV"}}, "failed": {"barrier for electrons": "an error in a change of 1.63 eV, against a bar of 0.50 and 1.60 for predicting no change"}}, "known_limit": "Against 12 measured cases on GaN and SiC, ten of this method's conduction edges were within about 0.8 eV, as often high as low. MgO's was about 3 eV too low, and that of an oxide of Al and Ti 1.5 eV too high. So a change in the barrier for electrons between insulators was no better than predicting none.", "caveats": ["By our own rule, a cell is partly crystallised if its cations' strongest Bragg peak is over half a perfect crystal's. Glassy ones have 0.15 to 0.4 of it, and some lie between.", "The hybrid's gaps of these glasses can miss those of real films by about 2 eV either way. Silica's is 9.9 eV against a measured 8.9 (Afanas'ev and Stesmans, 2000), and MgO's barriers on GaN are 2.3 eV for holes and 0.1 for electrons, against a measured 1.2 and 2.8 (Supardan and colleagues, 2019)."], "quench_ps": 13.8, "partly_crystallised": false, "strongest_bragg_peak_of_the_cations": 0.309, "barriers_ev": {"electrons": -0.043, "holes": 2.235}, "r2scan_gap_at_one_k_point_ev": 2.607, "largest_force_left_ev_angstrom": 0.099, "structure_from_learned_potential": {"lattice_angstrom": [[9.228, 5.328, 0.0], [-9.228, 5.328, 0.0], [0.0, 0.0, 46.042]], "sites_fractional": [["Si", 0.9991, 0.5003, 0.5956], ["Si", 0.1652, 0.8339, 0.5955], ["Si", 0.0022, 0.0003, 0.5944], ["Si", 0.1654, 0.3311, 0.5949], ["Si", 0.331, 0.6648, 0.5958], ["Si", 0.3361, 0.1709, 0.5948], ["Si", 0.4919, 0.4984, 0.594], ["Si", 0.6667, 0.8348, 0.5959], ["Si", 0.4973, 0.9997, 0.5966], ["Si", 0.6649, 0.3369, 0.5957], ["Si", 0.8328, 0.6687, 0.5956], ["Si", 0.8326, 0.1676, 0.5964], ["C", 0.1656, 0.6673, 0.5821], ["C", 0.3326, 0.0005, 0.5823], ["C", 0.1679, 0.1675, 0.5808], ["C", 0.328, 0.4995, 0.5805], ["C", 0.499, 0.8338, 0.5826], ["C", 0.4999, 0.3357, 0.5806], ["C", 0.6648, 0.667, 0.5825], ["C", 0.8333, 0.0014, 0.5822], ["C", 0.6649, 0.167, 0.5829], ["C", 0.8335, 0.502, 0.582], ["C", 0.9993, 0.8324, 0.5812], ["C", 0.9984, 0.3331, 0.5823], ["Si", 0.1664, 0.6666, 0.5409], ["Si", 0.3332, 0.9999, 0.5409], ["Si", 0.1671, 0.1671, 0.5403], ["Si", 0.3321, 0.4998, 0.5402], ["Si", 0.4998, 0.8335, 0.5411], ["Si", 0.5, 0.3337, 0.5402], ["Si", 0.6665, 0.6669, 0.5409], ["Si", 0.8331, 0.0004, 0.5409], ["Si", 0.6661, 0.1665, 0.5412], ["Si", 0.8334, 0.5005, 0.5408], ["Si", 0.9999, 0.8329, 0.5405], ["Si", 0.9996, 0.3332, 0.5409], ["C", 0.1667, 0.5, 0.527], ["C", 0.3333, 0.8333, 0.527], ["C", 0.1667, 1.0, 0.527], ["C", 0.3333, 0.3333, 0.527], ["C", 0.5, 0.6667, 0.527], ["C", 0.5, 0.1667, 0.527], ["C", 0.6667, 0.5, 0.527], ["C", 0.8333, 0.8333, 0.527], ["C", 0.6667, 1.0, 0.527], ["C", 0.8333, 0.3333, 0.527], ["C", 0.0, 0.6667, 0.527], ["C", 0.0, 0.1667, 0.527], ["Si", 0.1667, 0.5, 0.4858], ["Si", 0.3333, 0.8333, 0.4858], ["Si", 0.1667, 1.0, 0.4858], ["Si", 0.3333, 0.3333, 0.4858], ["Si", 0.5, 0.6667, 0.4858], ["Si", 0.5, 0.1667, 0.4858], ["Si", 0.6667, 0.5, 0.4858], ["Si", 0.8333, 0.8333, 0.4858], ["Si", 0.6667, 1.0, 0.4858], ["Si", 0.8333, 0.3333, 0.4858], ["Si", 0.0, 0.6667, 0.4858], ["Si", 0.0, 0.1667, 0.4858], ["C", 0.1667, 0.6667, 0.4721], ["C", 0.3333, 0.0, 0.4721], ["C", 0.1667, 0.1667, 0.4721], ["C", 0.3333, 0.5, 0.4721], ["C", 0.5, 0.8333, 0.4721], ["C", 0.5, 0.3333, 0.4721], ["C", 0.6667, 0.6667, 0.4721], ["C", 0.8333, 0.0, 0.4721], ["C", 0.6667, 0.1667, 0.4721], ["C", 0.8333, 0.5, 0.4721], ["C", 0.0, 0.8333, 0.4721], ["C", 0.0, 0.3333, 0.4721], ["Si", 0.1667, 0.6667, 0.4311], ["Si", 0.3333, 0.0, 0.4311], ["Si", 0.1667, 0.1667, 0.4311], ["Si", 0.3333, 0.5, 0.4311], ["Si", 0.5, 0.8333, 0.4311], ["Si", 0.5, 0.3333, 0.4311], ["Si", 0.6667, 0.6667, 0.4311], ["Si", 0.8333, 0.0, 0.4311], ["Si", 0.6667, 0.1667, 0.4311], ["Si", 0.8333, 0.5, 0.4311], ["Si", 0.0, 0.8333, 0.4311], ["Si", 0.0, 0.3333, 0.4311], ["C", 1.0, 0.5, 0.4176], ["C", 0.1667, 0.8333, 0.4176], ["C", 0.0, 0.0, 0.4176], ["C", 0.1667, 0.3333, 0.4176], ["C", 0.3333, 0.6667, 0.4176], ["C", 0.3333, 0.1667, 0.4176], ["C", 0.5, 0.5, 0.4176], ["C", 0.6667, 0.8333, 0.4176], ["C", 0.5, 1.0, 0.4176], ["C", 0.6667, 0.3333, 0.4176], ["C", 0.8333, 0.6667, 0.4176], ["C", 0.8333, 0.1667, 0.4176], ["Si", 1.0, 0.5, 0.3765], ["Si", 0.1667, 0.8333, 0.3765], ["Si", 0.0, 0.0, 0.3765], ["Si", 0.1667, 0.3333, 0.3765], ["Si", 0.3333, 0.6667, 0.3765], ["Si", 0.3333, 0.1667, 0.3765], ["Si", 0.5, 0.5, 0.3765], ["Si", 0.6667, 0.8333, 0.3765], ["Si", 0.5, 1.0, 0.3765], ["Si", 0.6667, 0.3333, 0.3765], ["Si", 0.8333, 0.6667, 0.3765], ["Si", 0.8333, 0.1667, 0.3765], ["C", 0.1667, 0.6667, 0.3628], ["C", 0.3333, 0.0, 0.3628], ["C", 0.1667, 0.1667, 0.3628], ["C", 0.3333, 0.5, 0.3628], ["C", 0.5, 0.8333, 0.3628], ["C", 0.5, 0.3333, 0.3628], ["C", 0.6667, 0.6667, 0.3628], ["C", 0.8333, 0.0, 0.3628], ["C", 0.6667, 0.1667, 0.3628], ["C", 0.8333, 0.5, 0.3628], ["C", 0.0, 0.8333, 0.3628], ["C", 0.0, 0.3333, 0.3628], ["H", 0.1667, 0.6667, 0.3395], ["H", 0.3333, 0.0, 0.3395], ["H", 0.1667, 0.1667, 0.3395], ["H", 0.3333, 0.5, 0.3395], ["H", 0.5, 0.8333, 0.3395], ["H", 0.5, 0.3333, 0.3395], ["H", 0.6667, 0.6667, 0.3395], ["H", 0.8333, 0.0, 0.3395], ["H", 0.6667, 0.1667, 0.3395], ["H", 0.8333, 0.5, 0.3395], ["H", 0.0, 0.8333, 0.3395], ["H", 0.0, 0.3333, 0.3395], ["Si", 0.0026, 0.5046, 0.9993], ["Si", 0.1681, 0.8355, 0.0013], ["Si", 0.001, 0.0024, 0.0004], ["Si", 0.1692, 0.34, 0.9999], ["Si", 0.3346, 0.6703, 0.0011], ["Si", 0.3386, 0.1728, 0.0008], ["Si", 0.5002, 0.5026, 0.9996], ["Si", 0.6639, 0.8384, 0.0012], ["Si", 0.4996, 0.0027, 0.9999], ["Si", 0.6694, 0.3385, 0.9993], ["Si", 0.8321, 0.6712, 0.9988], ["Si", 0.8402, 0.1768, 0.9972], ["C", 0.1683, 0.6698, 0.0138], ["C", 0.3344, 0.0043, 0.0141], ["C", 0.168, 0.1699, 0.0127], ["C", 0.3358, 0.5038, 0.014], ["C", 0.4994, 0.8369, 0.0145], ["C", 0.5026, 0.3381, 0.0136], ["C", 0.6658, 0.6701, 0.0132], ["C", 0.8353, 0.0055, 0.0124], ["C", 0.6698, 0.1706, 0.0121], ["C", 0.835, 0.5056, 0.0127], ["C", 0.9997, 0.8355, 0.0136], ["C", 0.0024, 0.338, 0.0136], ["Si", 0.1667, 0.6668, 0.0548], ["Si", 0.3337, 0.0009, 0.0549], ["Si", 0.1666, 0.167, 0.0545], ["Si", 0.3338, 0.5007, 0.0548], ["Si", 0.4998, 0.8339, 0.0551], ["Si", 0.5006, 0.3342, 0.0547], ["Si", 0.6663, 0.6668, 0.0545], ["Si", 0.8339, 0.0015, 0.0543], ["Si", 0.6678, 0.1676, 0.0539], ["Si", 0.8337, 0.5011, 0.0541], ["Si", 0.9995, 0.8333, 0.0547], ["Si", 1.0, 0.3339, 0.0544], ["C", 0.1667, 0.5, 0.0682], ["C", 0.3333, 0.8333, 0.0682], ["C", 0.1667, 1.0, 0.0682], ["C", 0.3333, 0.3333, 0.0682], ["C", 0.5, 0.6667, 0.0682], ["C", 0.5, 0.1667, 0.0682], ["C", 0.6667, 0.5, 0.0682], ["C", 0.8333, 0.8333, 0.0682], ["C", 0.6667, 1.0, 0.0682], ["C", 0.8333, 0.3333, 0.0682], ["C", 0.0, 0.6667, 0.0682], ["C", 0.0, 0.1667, 0.0682], ["Si", 0.1667, 0.5, 0.1094], ["Si", 0.3333, 0.8333, 0.1094], ["Si", 0.1667, 1.0, 0.1094], ["Si", 0.3333, 0.3333, 0.1094], ["Si", 0.5, 0.6667, 0.1094], ["Si", 0.5, 0.1667, 0.1094], ["Si", 0.6667, 0.5, 0.1094], ["Si", 0.8333, 0.8333, 0.1094], ["Si", 0.6667, 1.0, 0.1094], ["Si", 0.8333, 0.3333, 0.1094], ["Si", 0.0, 0.6667, 0.1094], ["Si", 0.0, 0.1667, 0.1094], ["C", 0.1667, 0.6667, 0.1231], ["C", 0.3333, 0.0, 0.1231], ["C", 0.1667, 0.1667, 0.1231], ["C", 0.3333, 0.5, 0.1231], ["C", 0.5, 0.8333, 0.1231], ["C", 0.5, 0.3333, 0.1231], ["C", 0.6667, 0.6667, 0.1231], ["C", 0.8333, 0.0, 0.1231], ["C", 0.6667, 0.1667, 0.1231], ["C", 0.8333, 0.5, 0.1231], ["C", 0.0, 0.8333, 0.1231], ["C", 0.0, 0.3333, 0.1231], ["Si", 0.1667, 0.6667, 0.1641], ["Si", 0.3333, 0.0, 0.1641], ["Si", 0.1667, 0.1667, 0.1641], ["Si", 0.3333, 0.5, 0.1641], ["Si", 0.5, 0.8333, 0.1641], ["Si", 0.5, 0.3333, 0.1641], ["Si", 0.6667, 0.6667, 0.1641], ["Si", 0.8333, 0.0, 0.1641], ["Si", 0.6667, 0.1667, 0.1641], ["Si", 0.8333, 0.5, 0.1641], ["Si", 0.0, 0.8333, 0.1641], ["Si", 0.0, 0.3333, 0.1641], ["C", 1.0, 0.5, 0.1776], ["C", 0.1667, 0.8333, 0.1776], ["C", 0.0, 0.0, 0.1776], ["C", 0.1667, 0.3333, 0.1776], ["C", 0.3333, 0.6667, 0.1776], ["C", 0.3333, 0.1667, 0.1776], ["C", 0.5, 0.5, 0.1776], ["C", 0.6667, 0.8333, 0.1776], ["C", 0.5, 1.0, 0.1776], ["C", 0.6667, 0.3333, 0.1776], ["C", 0.8333, 0.6667, 0.1776], ["C", 0.8333, 0.1667, 0.1776], ["Si", 1.0, 0.5, 0.2187], ["Si", 0.1667, 0.8333, 0.2187], ["Si", 0.0, 0.0, 0.2187], ["Si", 0.1667, 0.3333, 0.2187], ["Si", 0.3333, 0.6667, 0.2187], ["Si", 0.3333, 0.1667, 0.2187], ["Si", 0.5, 0.5, 0.2187], ["Si", 0.6667, 0.8333, 0.2187], ["Si", 0.5, 1.0, 0.2187], ["Si", 0.6667, 0.3333, 0.2187], ["Si", 0.8333, 0.6667, 0.2187], ["Si", 0.8333, 0.1667, 0.2187], ["C", 0.1667, 0.6667, 0.2324], ["C", 0.3333, 0.0, 0.2324], ["C", 0.1667, 0.1667, 0.2324], ["C", 0.3333, 0.5, 0.2324], ["C", 0.5, 0.8333, 0.2324], ["C", 0.5, 0.3333, 0.2324], ["C", 0.6667, 0.6667, 0.2324], ["C", 0.8333, 0.0, 0.2324], ["C", 0.6667, 0.1667, 0.2324], ["C", 0.8333, 0.5, 0.2324], ["C", 0.0, 0.8333, 0.2324], ["C", 0.0, 0.3333, 0.2324], ["H", 0.1667, 0.6667, 0.2557], ["H", 0.3333, 0.0, 0.2557], ["H", 0.1667, 0.1667, 0.2557], ["H", 0.3333, 0.5, 0.2557], ["H", 0.5, 0.8333, 0.2557], ["H", 0.5, 0.3333, 0.2557], ["H", 0.6667, 0.6667, 0.2557], ["H", 0.8333, 0.0, 0.2557], ["H", 0.6667, 0.1667, 0.2557], ["H", 0.8333, 0.5, 0.2557], ["H", 0.0, 0.8333, 0.2557], ["H", 0.0, 0.3333, 0.2557], ["O", 0.8418, 0.682, 0.6316], ["O", 0.1786, 0.7455, 0.6822], ["O", 0.8147, 0.8922, 0.911], ["O", 0.4403, 0.2053, 0.7464], ["O", 0.7808, 0.1907, 0.6851], ["O", 0.7866, 0.3964, 0.7399], ["O", 0.423, 0.9215, 0.8495], ["O", 0.8605, 0.1946, 0.9619], ["O", 0.5655, 0.2422, 0.9046], ["Hf", 0.4563, 0.2655, 0.8226], ["Ga", 0.0807, 0.4504, 0.8764], ["O", 0.0185, 0.0023, 0.6291], ["Hf", 0.7535, 0.375, 0.8765], ["O", 0.6254, 0.7324, 0.8603], ["O", 0.0984, 0.361, 0.797], ["Ga", 0.4898, 0.8458, 0.9434], ["O", 0.3421, 0.1735, 0.9642], ["Ga", 0.9406, 0.368, 0.8104], ["Hf", 0.6582, 0.9958, 0.6647], ["O", 0.4855, 0.987, 0.965], ["O", 0.1067, 0.4093, 0.6804], ["O", 0.6961, 0.5193, 0.9006], ["Ga", 0.794, 0.7213, 0.7228], ["Hf", 0.6185, 0.2403, 0.7648], ["Ga", 0.9425, 0.876, 0.7758], ["O", 0.4271, 0.7204, 0.7481], ["O", 0.658, 0.3483, 0.6306], ["O", 0.4603, 0.9174, 0.6861], ["O", 0.3785, 0.37, 0.9125], ["Ga", 0.9706, 0.3616, 0.9398], ["O", 0.7681, 0.206, 0.7984], ["Ga", 0.959, 0.5641, 0.7518], ["O", 0.5978, 0.214, 0.85], ["O", 0.553, 0.2616, 0.6914], ["Ga", 0.7713, 0.0524, 0.7705], ["O", 0.7243, 0.0367, 0.8606], ["O", 0.182, 0.3567, 0.9648], ["O", 0.3248, 0.3284, 0.6764], ["Ga", 0.4464, 0.5646, 0.7307], ["O", 0.6563, 0.0915, 0.7475], ["O", 0.2481, 0.9855, 0.9063], ["O", 0.1638, 0.3215, 0.6309], ["Ga", 0.2613, 0.4344, 0.8204], ["O", 0.2825, 0.7989, 0.7966], ["O", 0.6066, 0.5643, 0.6742], ["Hf", 0.3136, 0.7632, 0.7155], ["O", 0.6133, 0.9146, 0.7964], ["O", 0.9381, 0.723, 0.748], ["O", 0.4923, 0.4931, 0.9631], ["Ga", 0.7354, 0.7457, 0.6609], ["O", 0.4637, 0.4872, 0.6287], ["Ga", 0.6587, 0.5895, 0.8651], ["O", 0.1426, 0.4358, 0.9141], ["O", 0.346, 0.6733, 0.9651], ["Hf", 0.9852, 0.6622, 0.6619], ["O", 0.9179, 0.3686, 0.8502], ["Hf", 0.3291, 0.5084, 0.9361], ["Hf", 0.4286, 0.053, 0.8843], ["Ga", 0.4361, 0.7613, 0.7859], ["O", 0.6335, 0.3933, 0.7975], ["O", 0.8882, 0.7502, 0.6864], ["O", 0.485, 0.6994, 0.9176], ["O", 0.9385, 0.0606, 0.7843], ["Hf", 0.5686, 0.3914, 0.9324], ["O", 0.0099, 0.5095, 0.9645], ["Ga", 0.3211, 0.9219, 0.6595], ["O", 0.4888, 0.4329, 0.8504], ["O", 0.9945, 0.4993, 0.6317], ["O", 0.2005, 0.3748, 0.8586], ["O", 0.8909, 0.3806, 0.9052], ["Ga", 0.7347, 0.3195, 0.7026], ["O", 0.3455, 0.1813, 0.6303], ["Ga", 0.308, 0.0881, 0.7195], ["O", 0.6731, 0.8426, 0.6319], ["Hf", 0.5224, 0.3654, 0.6593], ["O", 0.368, 0.6116, 0.6977], ["O", 0.8215, 0.685, 0.9632], ["O", 0.1499, 0.1053, 0.7322], ["O", 0.2711, 0.4058, 0.7428], ["O", 0.2584, 0.0364, 0.6806], ["Ga", 0.9633, 0.0631, 0.7179], ["O", 0.326, 0.6509, 0.6312], ["Ga", 0.2872, 0.9586, 0.7788], ["O", 0.3095, 0.3052, 0.8022], ["Ga", 0.1186, 0.4049, 0.7212], ["O", 0.2932, 0.9165, 0.7391], ["O", 0.9968, 0.1061, 0.6809], ["Ga", 0.8141, 0.8382, 0.9472], ["O", 0.9401, 0.5262, 0.7924], ["Hf", 0.1452, 0.211, 0.7698], ["O", 0.8795, 0.469, 0.6807], ["O", 0.1451, 0.0044, 0.7845], ["Ga", 0.9311, 0.3339, 0.6593], ["Ga", 0.3262, 0.3199, 0.8744], ["O", 0.8425, 0.9028, 0.7402], ["O", 0.1178, 0.5738, 0.7335], ["Ga", 0.8007, 0.5702, 0.8076], ["Hf", 0.6209, 0.0529, 0.8282], ["O", 0.5156, 0.9489, 0.9074], ["O", 0.8296, 0.1704, 0.6325], ["O", 0.7102, 0.873, 0.6856], ["O", 0.3682, 0.6329, 0.8175], ["O", 0.0006, 0.99, 0.9631], ["Hf", 0.1874, 0.0037, 0.9443], ["O", 0.6198, 0.5867, 0.7366], ["O", 0.1633, 0.6368, 0.8637], ["O", 0.4615, 0.1005, 0.7985], ["O", 0.1632, 0.8287, 0.6317], ["O", 0.1689, 0.8418, 0.9656], ["Hf", 0.1615, 0.1399, 0.6578], ["Hf", 0.6491, 0.8726, 0.8889], ["O", 0.6648, 0.3495, 0.9641], ["O", 0.6593, 0.8459, 0.9651], ["O", 0.4899, 0.9906, 0.6329], ["O", 0.8287, 0.7471, 0.8028], ["Hf", 0.312, 0.4998, 0.6595], ["Ga", 0.2833, 0.7389, 0.8359], ["O", 0.9895, 0.229, 0.7393], ["O", 0.3286, 0.1586, 0.8594], ["O", 0.7879, 0.5419, 0.8482]]}, "structure_after_r2scan": {"lattice_angstrom": [[9.228, 5.328, 0.0], [-9.228, 5.328, 0.0], [0.0, 0.0, 46.042]], "sites_fractional": [["Si", 0.998, 0.4973, 0.5954], ["Si", 0.1641, 0.8307, 0.5953], ["Si", 0.0014, 0.9977, 0.5942], ["Si", 0.1639, 0.3276, 0.5945], ["Si", 0.3302, 0.6621, 0.5957], ["Si", 0.3354, 0.1679, 0.5945], ["Si", 0.4918, 0.4959, 0.5943], ["Si", 0.6661, 0.8319, 0.5958], ["Si", 0.4964, 0.9965, 0.5964], ["Si", 0.6641, 0.3341, 0.5956], ["Si", 0.8325, 0.6664, 0.5953], ["Si", 0.8312, 0.1646, 0.5961], ["C", 0.1649, 0.6647, 0.5821], ["C", 0.3317, 0.9978, 0.5823], ["C", 0.1671, 0.1648, 0.5807], ["C", 0.3278, 0.497, 0.5807], ["C", 0.4984, 0.8311, 0.5826], ["C", 0.4995, 0.3335, 0.5807], ["C", 0.664, 0.6644, 0.5825], ["C", 0.8326, 0.9989, 0.5822], ["C", 0.6639, 0.1646, 0.5829], ["C", 0.8327, 0.4995, 0.582], ["C", 0.9986, 0.8302, 0.5811], ["C", 0.9975, 0.3306, 0.5822], ["Si", 0.1662, 0.6661, 0.5408], ["Si", 0.3331, 0.9994, 0.5409], ["Si", 0.1671, 0.1666, 0.5402], ["Si", 0.332, 0.4993, 0.5403], ["Si", 0.4997, 0.8329, 0.5411], ["Si", 0.4999, 0.3334, 0.5403], ["Si", 0.6663, 0.6662, 0.5409], ["Si", 0.833, 0.9999, 0.5409], ["Si", 0.6659, 0.166, 0.5412], ["Si", 0.8333, 0.5001, 0.5408], ["Si", 0.9999, 0.8325, 0.5404], ["Si", 0.9994, 0.3328, 0.5408], ["C", 0.1667, 0.5, 0.527], ["C", 0.3333, 0.8333, 0.527], ["C", 0.1667, 1.0, 0.527], ["C", 0.3333, 0.3333, 0.527], ["C", 0.5, 0.6667, 0.527], ["C", 0.5, 0.1667, 0.527], ["C", 0.6667, 0.5, 0.527], ["C", 0.8333, 0.8333, 0.527], ["C", 0.6667, 1.0, 0.527], ["C", 0.8333, 0.3333, 0.527], ["C", 0.0, 0.6667, 0.527], ["C", 0.0, 0.1667, 0.527], ["Si", 0.1667, 0.5, 0.4858], ["Si", 0.3333, 0.8333, 0.4858], ["Si", 0.1667, 1.0, 0.4858], ["Si", 0.3333, 0.3333, 0.4858], ["Si", 0.5, 0.6667, 0.4858], ["Si", 0.5, 0.1667, 0.4858], ["Si", 0.6667, 0.5, 0.4858], ["Si", 0.8333, 0.8333, 0.4858], ["Si", 0.6667, 1.0, 0.4858], ["Si", 0.8333, 0.3333, 0.4858], ["Si", 0.0, 0.6667, 0.4858], ["Si", 0.0, 0.1667, 0.4858], ["C", 0.1667, 0.6667, 0.4721], ["C", 0.3333, 0.0, 0.4721], ["C", 0.1667, 0.1667, 0.4721], ["C", 0.3333, 0.5, 0.4721], ["C", 0.5, 0.8333, 0.4721], ["C", 0.5, 0.3333, 0.4721], ["C", 0.6667, 0.6667, 0.4721], ["C", 0.8333, 0.0, 0.4721], ["C", 0.6667, 0.1667, 0.4721], ["C", 0.8333, 0.5, 0.4721], ["C", 0.0, 0.8333, 0.4721], ["C", 0.0, 0.3333, 0.4721], ["Si", 0.1667, 0.6667, 0.4311], ["Si", 0.3333, 0.0, 0.4311], ["Si", 0.1667, 0.1667, 0.4311], ["Si", 0.3333, 0.5, 0.4311], ["Si", 0.5, 0.8333, 0.4311], ["Si", 0.5, 0.3333, 0.4311], ["Si", 0.6667, 0.6667, 0.4311], ["Si", 0.8333, 0.0, 0.4311], ["Si", 0.6667, 0.1667, 0.4311], ["Si", 0.8333, 0.5, 0.4311], ["Si", 0.0, 0.8333, 0.4311], ["Si", 0.0, 0.3333, 0.4311], ["C", 1.0, 0.5, 0.4176], ["C", 0.1667, 0.8333, 0.4176], ["C", 0.0, 0.0, 0.4176], ["C", 0.1667, 0.3333, 0.4176], ["C", 0.3333, 0.6667, 0.4176], ["C", 0.3333, 0.1667, 0.4176], ["C", 0.5, 0.5, 0.4176], ["C", 0.6667, 0.8333, 0.4176], ["C", 0.5, 1.0, 0.4176], ["C", 0.6667, 0.3333, 0.4176], ["C", 0.8333, 0.6667, 0.4176], ["C", 0.8333, 0.1667, 0.4176], ["Si", 1.0, 0.5, 0.3765], ["Si", 0.1667, 0.8333, 0.3765], ["Si", 0.0, 0.0, 0.3765], ["Si", 0.1667, 0.3333, 0.3765], ["Si", 0.3333, 0.6667, 0.3765], ["Si", 0.3333, 0.1667, 0.3765], ["Si", 0.5, 0.5, 0.3765], ["Si", 0.6667, 0.8333, 0.3765], ["Si", 0.5, 1.0, 0.3765], ["Si", 0.6667, 0.3333, 0.3765], ["Si", 0.8333, 0.6667, 0.3765], ["Si", 0.8333, 0.1667, 0.3765], ["C", 0.1667, 0.6667, 0.3628], ["C", 0.3333, 0.0, 0.3628], ["C", 0.1667, 0.1667, 0.3628], ["C", 0.3333, 0.5, 0.3628], ["C", 0.5, 0.8333, 0.3628], ["C", 0.5, 0.3333, 0.3628], ["C", 0.6667, 0.6667, 0.3628], ["C", 0.8333, 0.0, 0.3628], ["C", 0.6667, 0.1667, 0.3628], ["C", 0.8333, 0.5, 0.3628], ["C", 0.0, 0.8333, 0.3628], ["C", 0.0, 0.3333, 0.3628], ["H", 0.1667, 0.6667, 0.3395], ["H", 0.3333, 0.0, 0.3395], ["H", 0.1667, 0.1667, 0.3395], ["H", 0.3333, 0.5, 0.3395], ["H", 0.5, 0.8333, 0.3395], ["H", 0.5, 0.3333, 0.3395], ["H", 0.6667, 0.6667, 0.3395], ["H", 0.8333, 0.0, 0.3395], ["H", 0.6667, 0.1667, 0.3395], ["H", 0.8333, 0.5, 0.3395], ["H", 0.0, 0.8333, 0.3395], ["H", 0.0, 0.3333, 0.3395], ["Si", 0.0019, 0.5014, 0.9991], ["Si", 0.1679, 0.8333, 0.0015], ["Si", 0.0006, 0.9996, 0.0004], ["Si", 0.1683, 0.337, 0.0002], ["Si", 0.3343, 0.6669, 0.0008], ["Si", 0.3386, 0.1694, 0.0007], ["Si", 0.4999, 0.4989, 0.9995], ["Si", 0.6641, 0.8353, 0.0012], ["Si", 0.4999, 0.9992, 0.9997], ["Si", 0.6696, 0.3353, 0.9997], ["Si", 0.8325, 0.6684, 0.9991], ["Si", 0.8397, 0.1732, 0.9975], ["C", 0.168, 0.6673, 0.0136], ["C", 0.335, 0.0019, 0.014], ["C", 0.1683, 0.1676, 0.0126], ["C", 0.3357, 0.501, 0.0139], ["C", 0.4994, 0.8338, 0.0144], ["C", 0.5025, 0.3351, 0.0136], ["C", 0.6654, 0.6672, 0.0131], ["C", 0.8349, 0.0026, 0.0125], ["C", 0.6693, 0.1675, 0.0122], ["C", 0.8351, 0.5029, 0.0128], ["C", 1.0, 0.8334, 0.0138], ["C", 0.002, 0.3355, 0.0138], ["Si", 0.1667, 0.6663, 0.0547], ["Si", 0.3339, 0.0006, 0.0548], ["Si", 0.1667, 0.1665, 0.0544], ["Si", 0.3339, 0.5003, 0.0547], ["Si", 0.4997, 0.8332, 0.055], ["Si", 0.5004, 0.3336, 0.0547], ["Si", 0.6659, 0.6661, 0.0544], ["Si", 0.8338, 0.001, 0.0543], ["Si", 0.6675, 0.1669, 0.0539], ["Si", 0.8338, 0.5006, 0.0541], ["Si", 0.9996, 0.833, 0.0547], ["Si", 0.9999, 0.3336, 0.0544], ["C", 0.1667, 0.5, 0.0682], ["C", 0.3333, 0.8333, 0.0682], ["C", 0.1667, 1.0, 0.0682], ["C", 0.3333, 0.3333, 0.0682], ["C", 0.5, 0.6667, 0.0682], ["C", 0.5, 0.1667, 0.0682], ["C", 0.6667, 0.5, 0.0682], ["C", 0.8333, 0.8333, 0.0682], ["C", 0.6667, 1.0, 0.0682], ["C", 0.8333, 0.3333, 0.0682], ["C", 0.0, 0.6667, 0.0682], ["C", 0.0, 0.1667, 0.0682], ["Si", 0.1667, 0.5, 0.1094], ["Si", 0.3333, 0.8333, 0.1094], ["Si", 0.1667, 1.0, 0.1094], ["Si", 0.3333, 0.3333, 0.1094], ["Si", 0.5, 0.6667, 0.1094], ["Si", 0.5, 0.1667, 0.1094], ["Si", 0.6667, 0.5, 0.1094], ["Si", 0.8333, 0.8333, 0.1094], ["Si", 0.6667, 1.0, 0.1094], ["Si", 0.8333, 0.3333, 0.1094], ["Si", 0.0, 0.6667, 0.1094], ["Si", 0.0, 0.1667, 0.1094], ["C", 0.1667, 0.6667, 0.1231], ["C", 0.3333, 0.0, 0.1231], ["C", 0.1667, 0.1667, 0.1231], ["C", 0.3333, 0.5, 0.1231], ["C", 0.5, 0.8333, 0.1231], ["C", 0.5, 0.3333, 0.1231], ["C", 0.6667, 0.6667, 0.1231], ["C", 0.8333, 0.0, 0.1231], ["C", 0.6667, 0.1667, 0.1231], ["C", 0.8333, 0.5, 0.1231], ["C", 0.0, 0.8333, 0.1231], ["C", 0.0, 0.3333, 0.1231], ["Si", 0.1667, 0.6667, 0.1641], ["Si", 0.3333, 0.0, 0.1641], ["Si", 0.1667, 0.1667, 0.1641], ["Si", 0.3333, 0.5, 0.1641], ["Si", 0.5, 0.8333, 0.1641], ["Si", 0.5, 0.3333, 0.1641], ["Si", 0.6667, 0.6667, 0.1641], ["Si", 0.8333, 0.0, 0.1641], ["Si", 0.6667, 0.1667, 0.1641], ["Si", 0.8333, 0.5, 0.1641], ["Si", 0.0, 0.8333, 0.1641], ["Si", 0.0, 0.3333, 0.1641], ["C", 1.0, 0.5, 0.1776], ["C", 0.1667, 0.8333, 0.1776], ["C", 0.0, 0.0, 0.1776], ["C", 0.1667, 0.3333, 0.1776], ["C", 0.3333, 0.6667, 0.1776], ["C", 0.3333, 0.1667, 0.1776], ["C", 0.5, 0.5, 0.1776], ["C", 0.6667, 0.8333, 0.1776], ["C", 0.5, 1.0, 0.1776], ["C", 0.6667, 0.3333, 0.1776], ["C", 0.8333, 0.6667, 0.1776], ["C", 0.8333, 0.1667, 0.1776], ["Si", 1.0, 0.5, 0.2187], ["Si", 0.1667, 0.8333, 0.2187], ["Si", 0.0, 0.0, 0.2187], ["Si", 0.1667, 0.3333, 0.2187], ["Si", 0.3333, 0.6667, 0.2187], ["Si", 0.3333, 0.1667, 0.2187], ["Si", 0.5, 0.5, 0.2187], ["Si", 0.6667, 0.8333, 0.2187], ["Si", 0.5, 1.0, 0.2187], ["Si", 0.6667, 0.3333, 0.2187], ["Si", 0.8333, 0.6667, 0.2187], ["Si", 0.8333, 0.1667, 0.2187], ["C", 0.1667, 0.6667, 0.2324], ["C", 0.3333, 0.0, 0.2324], ["C", 0.1667, 0.1667, 0.2324], ["C", 0.3333, 0.5, 0.2324], ["C", 0.5, 0.8333, 0.2324], ["C", 0.5, 0.3333, 0.2324], ["C", 0.6667, 0.6667, 0.2324], ["C", 0.8333, 0.0, 0.2324], ["C", 0.6667, 0.1667, 0.2324], ["C", 0.8333, 0.5, 0.2324], ["C", 0.0, 0.8333, 0.2324], ["C", 0.0, 0.3333, 0.2324], ["H", 0.1667, 0.6667, 0.2557], ["H", 0.3333, 0.0, 0.2557], ["H", 0.1667, 0.1667, 0.2557], ["H", 0.3333, 0.5, 0.2557], ["H", 0.5, 0.8333, 0.2557], ["H", 0.5, 0.3333, 0.2557], ["H", 0.6667, 0.6667, 0.2557], ["H", 0.8333, 0.0, 0.2557], ["H", 0.6667, 0.1667, 0.2557], ["H", 0.8333, 0.5, 0.2557], ["H", 0.0, 0.8333, 0.2557], ["H", 0.0, 0.3333, 0.2557], ["O", 0.8419, 0.6776, 0.6315], ["O", 0.1761, 0.7301, 0.6818], ["O", 0.8157, 0.8794, 0.9108], ["O", 0.4371, 0.1783, 0.7474], ["O", 0.777, 0.1804, 0.685], ["O", 0.783, 0.3744, 0.7399], ["O", 0.4194, 0.8987, 0.8497], ["O", 0.8603, 0.1876, 0.9623], ["O", 0.5593, 0.2213, 0.9052], ["Hf", 0.4534, 0.2435, 0.8226], ["Ga", 0.0757, 0.4297, 0.8763], ["O", 0.0177, 0.9981, 0.6289], ["Hf", 0.7478, 0.353, 0.8772], ["O", 0.6217, 0.7107, 0.8608], ["O", 0.0933, 0.3362, 0.7973], ["Ga", 0.4906, 0.8375, 0.9436], ["O", 0.3433, 0.1682, 0.9638], ["Ga", 0.9357, 0.3435, 0.8106], ["Hf", 0.6567, 0.9859, 0.6644], ["O", 0.4867, 0.9804, 0.9648], ["O", 0.1004, 0.3952, 0.6802], ["O", 0.6893, 0.4978, 0.9013], ["Ga", 0.789, 0.7001, 0.7226], ["Hf", 0.6186, 0.2165, 0.7651], ["Ga", 0.9419, 0.8543, 0.7761], ["O", 0.4226, 0.6998, 0.7478], ["O", 0.6574, 0.3433, 0.6306], ["O", 0.4577, 0.9013, 0.6857], ["O", 0.3695, 0.3506, 0.9128], ["Ga", 0.972, 0.3536, 0.9403], ["O", 0.7642, 0.1821, 0.7986], ["Ga", 0.9559, 0.5429, 0.7518], ["O", 0.5937, 0.1906, 0.8505], ["O", 0.5471, 0.25, 0.6916], ["Ga", 0.7664, 0.0203, 0.7702], ["O", 0.7214, 0.0157, 0.8605], ["O", 0.1789, 0.3518, 0.9649], ["O", 0.3236, 0.322, 0.6757], ["Ga", 0.4409, 0.5442, 0.7301], ["O", 0.652, 0.0647, 0.7483], ["O", 0.2476, 0.9706, 0.907], ["O", 0.1614, 0.3149, 0.6305], ["Ga", 0.2566, 0.4114, 0.8203], ["O", 0.282, 0.7795, 0.7964], ["O", 0.6171, 0.5557, 0.6749], ["Hf", 0.3104, 0.7438, 0.7147], ["O", 0.6098, 0.8891, 0.7967], ["O", 0.9329, 0.7005, 0.7479], ["O", 0.4899, 0.4834, 0.963], ["Ga", 0.7369, 0.7383, 0.6608], ["O", 0.4646, 0.4842, 0.6293], ["Ga", 0.6573, 0.5691, 0.8657], ["O", 0.1415, 0.4254, 0.914], ["O", 0.3459, 0.6662, 0.9648], ["Hf", 0.9836, 0.6538, 0.6614], ["O", 0.9129, 0.3456, 0.8504], ["Hf", 0.328, 0.4977, 0.9362], ["Hf", 0.4246, 0.0329, 0.8843], ["Ga", 0.4318, 0.7376, 0.7857], ["O", 0.6333, 0.3699, 0.7982], ["O", 0.8908, 0.7427, 0.687], ["O", 0.4853, 0.6864, 0.9178], ["O", 0.9362, 0.0367, 0.7846], ["Hf", 0.5589, 0.369, 0.933], ["O", 0.0076, 0.5032, 0.9642], ["Ga", 0.3195, 0.9078, 0.6592], ["O", 0.4888, 0.4109, 0.8509], ["O", 0.9934, 0.4938, 0.6316], ["O", 0.1987, 0.3555, 0.8587], ["O", 0.8858, 0.3597, 0.9055], ["Ga", 0.7301, 0.3097, 0.7019], ["O", 0.3451, 0.1779, 0.6301], ["Ga", 0.3061, 0.0682, 0.7193], ["O", 0.6715, 0.8362, 0.6319], ["Hf", 0.5215, 0.3579, 0.6592], ["O", 0.3656, 0.5948, 0.6973], ["O", 0.824, 0.681, 0.9636], ["O", 0.1464, 0.0822, 0.7324], ["O", 0.2661, 0.3847, 0.7422], ["O", 0.2583, 0.0243, 0.6801], ["Ga", 0.9595, 0.04, 0.7178], ["O", 0.3234, 0.6469, 0.6312], ["Ga", 0.2871, 0.9393, 0.7782], ["O", 0.308, 0.2851, 0.8021], ["Ga", 0.1118, 0.3818, 0.7209], ["O", 0.2892, 0.8947, 0.7387], ["O", 0.9995, 0.095, 0.6816], ["Ga", 0.8146, 0.8316, 0.9475], ["O", 0.9379, 0.5027, 0.7923], ["Hf", 0.1422, 0.189, 0.7697], ["O", 0.875, 0.4599, 0.6804], ["O", 0.1441, 0.983, 0.7847], ["Ga", 0.9263, 0.3257, 0.659], ["Ga", 0.3239, 0.3, 0.8745], ["O", 0.8371, 0.8815, 0.7405], ["O", 0.1135, 0.5527, 0.7331], ["Ga", 0.8003, 0.547, 0.8082], ["Hf", 0.6175, 0.0301, 0.8282], ["O", 0.5166, 0.9343, 0.9073], ["O", 0.8276, 0.1645, 0.6323], ["O", 0.7118, 0.8651, 0.6855], ["O", 0.3633, 0.6094, 0.8172], ["O", 0.0003, 0.9867, 0.9631], ["Hf", 0.1853, 0.9996, 0.9439], ["O", 0.6148, 0.5684, 0.7369], ["O", 0.1575, 0.6146, 0.8628], ["O", 0.4591, 0.0783, 0.799], ["O", 0.1609, 0.8229, 0.6316], ["O", 0.1697, 0.8423, 0.9658], ["Hf", 0.1621, 0.1308, 0.6576], ["Hf", 0.6475, 0.8534, 0.889], ["O", 0.6651, 0.3424, 0.9644], ["O", 0.6604, 0.8415, 0.965], ["O", 0.4889, 0.9851, 0.6328], ["O", 0.8291, 0.7238, 0.803], ["Hf", 0.3042, 0.4892, 0.6582], ["Ga", 0.2806, 0.7174, 0.8354], ["O", 0.9867, 0.206, 0.7396], ["O", 0.3251, 0.1382, 0.8593], ["O", 0.7864, 0.5211, 0.8489]]}, "definitions": "The barrier for holes is the channel's valence edge less the insulator's, and that for electrons is the insulator's conduction edge less the channel's. By our own rule, the glass's valence edge passes over one filled level for every 20 anions, which in oxides usually puts it 0.2 to 0.7 eV under the highest, and with nitrogen can put it further. Its conduction edge passes over up to as many empty levels that are spread over fewer than ten atoms.", "run_times": ["r²SCAN and HSE06 on the channel's crystal (8 atoms): 8 s on 16 vCPUs (Intel Xeon).", "melt, quench and vibrations of the glass with PET-MAD, 6 runs (108 atoms): 5,828 to 6,264 s each on 4 vCPUs (AMD EPYC).", "r²SCAN relaxation of the glass in the DFT code, 6 runs (108 atoms): 236 to 1,474 s each on 16 vCPUs (AMD EPYC, Intel Xeon).", "levels of the glass in the DFT code, once with HSE06 and twice with dielectric-dependent PBE0, 6 runs (108 atoms): 441 to 980 s each on 16 vCPUs (AMD EPYC, Intel Xeon).", "melt and quench of the insulator on the channel with PET-MAD, 10 runs (288 atoms): 578 to 1,824 s each on 16 vCPUs (AMD EPYC, Intel Xeon).", "r²SCAN relaxation of the stack in the DFT code, 10 runs (384 atoms): 225 to 684 s each on 16 vCPUs (Intel Xeon)."]}